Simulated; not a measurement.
{"formula": "AgInGeSe4", "space_group": "I-4", "property": "surface energy and band edges", "of": {"face": "(1 0 1)", "terminations": ["Se, with In at 0.71 Å beneath it as cut", "Ag, with Se at 0.85 Å beneath it as cut"]}, "method": {"name": "r²SCAN+rVV10 on a slab", "program": "dft"}, "notes": ["The cut breaks 5.6 Ag–Se (2.65 Å) and 2.8 In–Se (2.61 Å) bonds per nm², for the two new faces together.", "The slab's two sides differ, so its energy and stress are their means, and any pair of numbers is in the order of the terminations.", "The slab is bare and stoichiometric. A learned potential (PET-OMat) chose its cut.", "The remaining notes are on the crystal's structure and ground state.", "r²SCAN+rVV10 puts Cu's and Ag's filled d levels too high, so such a compound's gap is typically 0.6 to 1.1 eV too narrow, and can close."], "caution": "Some of these results are doubtful; see the notes after them.", "values": {"mean_surface_energy_J_per_m2": null, "ionisation_energy_eV": null, "electron_affinity_eV": null}, "structure": {"cell": {"a": 5.772, "c": 10.904}, "sites": [["Ag", "2a", 0, 0, 0], ["In", "2c", 0, 0.5, 0.25], ["Ge", "2b", 0, 0, 0.5], ["Se", "8g", 0.2012, 0.2572, 0.6324]], "relaxed_in": "r²SCAN+rVV10", "starting_structure": "a calculated one from the Materials Project", "slab": {"atoms": 28, "thickness_A": 20.4, "surface_cell": {"a": 5.77, "b": 6.81, "gamma": 115.1}}}, "ground_state": {"method": "r²SCAN+rVV10", "program": "dft", "energy_above_hull_meV_per_atom": 0, "magnetic_order": "none"}, "notes_on_the_results": {"notes": ["As cut, the slab has an electric field inside, from a polar cut or from charge that passes between its sides, and it wasn't relaxed. Another termination of this face needn't have one. Such a field tilts a slab's levels, and makes its energy depend on its thickness. So its figures are unreliable, and none is given as a value."], "on_the_method": {"known_error": "None applies, since it gives no value."}}, "run_times": {"this_property": ["The learned potential PET-OMat, first guess at the structure, which DFT may not use (7 atoms): 10 s on 4 vCPUs (AMD EPYC).", "The learned potential PET-OMat, screening and relaxations of candidate slabs, 5 runs (at most 128 atoms): from 88 s (1 face) to 5.6 min (14 faces) on 16 vCPUs (AMD EPYC), summing to 13 min.", "r²SCAN+rVV10 single point, 28 runs: from 10 s (14 atoms, 44 k-points) to 11 min (112 atoms, 24 k-points, cell with vacuum) on 16 vCPUs (AMD EPYC), summing to 68 min.", "r²SCAN+rVV10 single point, 6 runs: from 11 s (7 atoms, 54 k-points) to 25 s (14 atoms, 36 k-points) on 4 vCPUs (AMD EPYC), summing to 96 s.", "r²SCAN+rVV10 relaxation in a fixed cell, 3 runs (cell with vacuum): from 4.8 min (56 atoms, 6 k-points, 17 steps) to 14 min (84 atoms, 18 k-points, 14 steps) on 16 vCPUs (AMD EPYC), summing to 24 min.", "r²SCAN+rVV10 single point with band energies, 2 runs (7 atoms, bands at 1 k-point): 9 s (4×4×4 k-mesh) and 9 s (75 k-points) on 4 vCPUs (AMD EPYC).", "HSE06 single point with band energies (7 atoms, 75 k-points, bands at 2 k-points): 25 s on 16 vCPUs (AMD EPYC).", "Together these used 28 vCPU-hours.", "These runs were for 9 cuts of its faces together."]}}